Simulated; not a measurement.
{"property": "formation energy and charge levels of a defect in a 2D semiconductor or insulator", "host": "monolayer MoSe₂ (2H)", "formula": "MoSe2", "defect": "Pb on a site of Mo", "symbol": "Pb_Mo", "series": ["Atoms on a site of Mo, in monolayer MoSe₂, with what is put in changing", "Monolayers with Pb on the site of a cation, with the host changing"], "method": "Plane-wave PAW DFT in our DFT code, on a free-standing monolayer that repeats only in its plane, with no symmetry and no vibrations. r²SCAN+rVV10 made 69 rough relaxations in a cell of 48 sites at one k-point, from different sites, remade bonds, random moves and net spins, and from the lowest neutral shapes among 120 relaxations in a learned potential. The search had no starts from the learned potential PET-MAD. In 3,051 other cases its starts gave a neutral form over 0.1 eV (4% of a typical gap) below the other first starts' in 1.0%, and such a form of another defect in 2.4%. That test covered only neutral states. r²SCAN+rVV10 relaxed the lowest few at each charge in the main cell of 108 sites at Γ, and HSE06, which has no dispersion here, relaxed the lowest few of those, and each charge's shape at the next. r²SCAN+rVV10 also tried HSE06's lowest. rev-vdW-DF2 relaxed only r²SCAN+rVV10's lowest, or failing that HSE06's. Each of these three functionals has its own lattice, which is held. Forces were brought under 0.025 eV/Å. The charges from −2 to +2 were tried. The screened hybrid is a single point on HSE06's structure. It is r²SCAN with a share of exact exchange that follows the sheet's calculated screening, from 6% at short range to 100% at long range. Spin–orbit coupling is only in the values that name it, which are single points with any moment along the normal. Each listed charge's lowest state in the main cell was tested by our DFT code's search for lower electronic states. A charged cell is corrected to a lone defect by our own form of the dielectric-slab correction (after Komsa and others, Phys. Rev. X 4, 031044), with r²SCAN+rVV10's static polarisabilities and the far atoms' potentials.", "lab_check_and_known_error": "This kind missed its lab check for levels, sites and ionisation energies, and passed it for the type of doping. The levels were measured by tunnelling in Mo and W dichalcogenides on substrates, while these sheets are free, and are themselves uncertain by 0.1 to 0.35 eV. With spin–orbit shifts added, HSE06's one-electron levels missed 21 measured depths by 0.30 eV on average (14% of the gap, against a mark of 10%), mostly by being shallower, and ordered 87% of clearly different pairs rightly. Its charge transition levels missed 12 by 0.29 eV (15%), the screened hybrid's by 0.27 (14%), and both ordered only 55% rightly. HSE06 had the measured type of doping in 24 of 26 cases, and the site, shape or spin in 10 of 14, some of them measured on thicker crystals, and two hosts' ionisation energies missed by 3% on average. Before doubtful measurements were set aside those were 25 of 29, 10 of 15 and, for three hosts, 6%. No formation energy was checked against a measurement. In r²SCAN+rVV10, and mostly in Mo and W dichalcogenides, a cell about twice as large moved formation energies and levels by 0.02 eV on average (under 1% of the mean energy or gap), though a shallow carrier's can move by 0.2. In that functional VASP repeated 49 formation energies to 0.02 eV on average (0.7% of their mean size), and 99 levels to under 0.01 eV (0.3% of the gap). In 59 cases from across this kind, a search with three times the starts found an HSE06 state that was over 0.1 eV lower (4% of a typical gap) at 10 of 195 charges, by up to 0.85 eV, though at none in a Mo or W dichalcogenide.", "definitions": "A defect counts as named while its guests stay near their sites and no other atom leaves its own by most of a bond. Other defects of the same atoms, such as swaps, weren't searched in full. Charge transition levels are thermodynamic, between the lowest shapes and spins found at each charge, and include the weakly screened energy of charging a sheet in vacuum. Of the band gaps, only the screened hybrid's and G₀W₀'s have that energy too, so a level just beyond another method's edge (a negative depth) can be inside a free sheet's gap. The screened hybrid's depths can be a few tenths of an eV too large, as its gap is mostly wider than G₀W₀'s and lacks spin–orbit coupling. A substrate or a dielectric would narrow the gap, and make donors and acceptors shallower. A carrier spreads over the cell if its mean weight on the outer half of the atoms is over 60% of that on all. A charge that is only such a carrier isn't counted, and a method that doesn't hold a charge has no value for its levels. A defect that is positive at mid-gap acts as a donor, and one that is negative as an acceptor, while a neutral one may still be a deep trap. There two charges are given where a level lies within 0.1 eV, and a neutral defect's spread carrier counts as given up. The screening length is 2π times the in-plane polarisability. One-electron levels are Kohn–Sham eigenvalues above that method's valence band, aligned by the far atoms with no charge correction. They're among the ten bands on either side of the last filled one, less those that spread over the cell. Without spin or spin–orbit coupling each holds two electrons. HSE06's solid reservoirs have r²SCAN+rVV10's cells, which are scaled to its own minimum unless they hold layers, chains or molecules. In a limit that is rich in one of the host's elements, the monolayer sets the other's, and no further compound is considered. A method in which the monolayer is unstable against its elements has no such limits. Heights count from the bent sheet, and nearest atoms are in Å from the defect's middle, with z along the normal. Moments are Hirshfeld's. A small v is a vacancy.", "notes": ["Pb_Mo(+1) has another spin within 0.05 eV in HSE06, so its spin is undecided.", "Pb_Mo(0) has another spin within 0.05 eV in HSE06, so its spin is undecided.", "Pb_Mo(-1) has opposed moments in HSE06, which favours them, so it may be a broken-symmetry stand-in for the true spin state. Its largest moment is 0.5 μB there, and 0.4 in r²SCAN+rVV10.", "In r²SCAN+rVV10 the level to the charge +2 lies well inside the valence band, and isn't listed.", "In HSE06 the charge -2 is stable over less than 0.15 eV, which is within the method's error."], "host_values": {"lattice_constants_Å": {"HSE06": [3.281], "r²SCAN+rVV10": [3.304], "rev-vdW-DF2": [3.304]}, "bonds_in_HSE06_Å": {"Mo–Se": [2.51]}, "band_gap_eV": {"HSE06": 1.98, "screened hybrid": 2.44, "r²SCAN+rVV10": 1.57, "rev-vdW-DF2": 1.49, "r²SCAN+rVV10 with spin–orbit coupling": 1.46, "G₀W₀ from r²SCAN, on HSE06's structure": 2.18}, "valence_band_from_the_vacuum_eV": {"HSE06": -5.72, "screened hybrid": -5.99, "r²SCAN+rVV10": -5.58, "rev-vdW-DF2": -5.53, "r²SCAN+rVV10 with spin–orbit coupling": -5.48}, "static_screening_length_in_r²SCAN+rVV10_Å": 49.5, "carriers_trapped_by_the_perfect_sheet": {"about": "In the same cells and methods, the sheet with no defect was searched for a pair of holes or of electrons that traps itself, from joined atoms and broken bonds, and in HSE06 for a single carrier, from a few distortions. A positive depth means that they are lower trapped than in the band, and a negative one that the state is metastable. No barrier to trapping was calculated, and none of this was checked against a measurement.", "states": [{"carriers": "an electron", "structure_in_HSE06": "No bond is made or broken. The largest moment is 0.53 μB, on Mo.", "transition": "(0/-1)", "below_the_conduction_band_eV": {"HSE06": -0.29, "screened hybrid": -0.07}}]}, "formation_energy_eV_per_formula_unit": {"HSE06": -2.31, "r²SCAN+rVV10": -2.05, "rev-vdW-DF2": -1.85}}, "formation_energy_when_neutral_eV": {"from fcc Pb and bcc Mo": {"HSE06": 5.86, "r²SCAN+rVV10": 5.33, "rev-vdW-DF2": 5.33}, "on the two limits": "They are lower bounds, since a guest's own compounds with the host's elements may form first, which can raise them by several eV.", "Mo-rich, with Pb from fcc Pb": {"HSE06": 5.86, "r²SCAN+rVV10": 5.33, "rev-vdW-DF2": 5.33}, "Se-rich, with Pb from fcc Pb": {"HSE06": 3.55, "r²SCAN+rVV10": 3.29, "rev-vdW-DF2": 3.48}}, "charge_with_the_Fermi_level_at_mid_gap": {"HSE06": "0 or -1", "screened hybrid": "0", "r²SCAN+rVV10": "0", "rev-vdW-DF2": "0 or -1"}, "charges_stable_within_the_gap": {"HSE06": [1, 0, -1, -2], "screened hybrid": [1, 0, -1, -2]}, "charge_transition_levels": [{"transition": "(+1/0)", "from_the_vacuum_eV": {"HSE06": -5.38, "screened hybrid": -5.39, "r²SCAN+rVV10": -5.46, "rev-vdW-DF2": -5.56, "r²SCAN+rVV10 with spin–orbit coupling": -5.44}, "above_the_valence_band_eV": {"HSE06": 0.34, "screened hybrid": 0.6, "r²SCAN+rVV10": 0.12, "rev-vdW-DF2": -0.02, "r²SCAN+rVV10 with spin–orbit coupling": 0.04}, "below_the_conduction_band_eV": {"HSE06": 1.63, "screened hybrid": 1.84, "r²SCAN+rVV10": 1.45, "rev-vdW-DF2": 1.52, "r²SCAN+rVV10 with spin–orbit coupling": 1.42}}, {"transition": "(0/-1)", "from_the_vacuum_eV": {"HSE06": -4.68, "screened hybrid": -4.66, "r²SCAN+rVV10": -4.69, "rev-vdW-DF2": -4.72, "r²SCAN+rVV10 with spin–orbit coupling": -4.68}, "above_the_valence_band_eV": {"HSE06": 1.04, "screened hybrid": 1.32, "r²SCAN+rVV10": 0.89, "rev-vdW-DF2": 0.81, "r²SCAN+rVV10 with spin–orbit coupling": 0.8}, "below_the_conduction_band_eV": {"HSE06": 0.93, "screened hybrid": 1.11, "r²SCAN+rVV10": 0.68, "rev-vdW-DF2": 0.68, "r²SCAN+rVV10 with spin–orbit coupling": 0.66}}, {"transition": "(-1/-2)", "from_the_vacuum_eV": {"HSE06": -3.8, "screened hybrid": -3.83, "r²SCAN+rVV10": -3.88, "rev-vdW-DF2": -3.94, "r²SCAN+rVV10 with spin–orbit coupling": -3.87}, "above_the_valence_band_eV": {"HSE06": 1.93, "screened hybrid": 2.16, "r²SCAN+rVV10": 1.7, "rev-vdW-DF2": 1.6, "r²SCAN+rVV10 with spin–orbit coupling": 1.61}, "below_the_conduction_band_eV": {"HSE06": 0.05, "screened hybrid": 0.28, "r²SCAN+rVV10": -0.13, "rev-vdW-DF2": -0.1, "r²SCAN+rVV10 with spin–orbit coupling": -0.15}}], "agreement_of_the_methods": "HSE06, r²SCAN+rVV10 and rev-vdW-DF2 agree on the sign of the formation energy from the elements, and span 0.53 eV, or 9% of the largest. HSE06, screened hybrid, r²SCAN+rVV10 and rev-vdW-DF2 agree on its charge at mid-gap, though a level lies close to there. From the vacuum, the 4 functionals' (+1/0) levels span 0.18 eV, or 9% of HSE06's gap. From the vacuum, the 4 functionals' (0/-1) levels span 0.06 eV, or 3% of HSE06's gap. From the vacuum, the 4 functionals' (-1/-2) levels span 0.14 eV, or 7% of HSE06's gap.", "states": [{"charge": 1, "method": "HSE06", "net_spin_μB": 3, "structure": "One Pb lies on a site of Mo, with 6 Se at 2.74 Å and 6 Mo at 3.46 Å.", "largest_moments_μB": ["Mo 0.42", "Mo 0.42", "Mo 0.42", "Mo 0.42", "Mo 0.42", "Mo 0.42", "Mo 0.12"], "Bader_charges_e": ["Pb +0.99"], "one_electron_levels_in_the_gap_eV": {"HSE06": ["0.04: up, filled, 71% on Mo, 28% on Se", "1.30: up, empty, 68% on Se, 20% on Mo, 12% on Pb", "1.38: up, empty, 72% on Mo, 28% on Se", "1.86 (×2): up, empty, 58% on Mo, 41% on Se", "0.83: down, empty, 57% on Mo, 33% on Se, 10% on Pb", "1.05 (×2): down, empty, 65% on Mo, 32% on Se", "1.60: down, empty, 58% on Se, 35% on Mo, 7% on Pb"], "r²SCAN+rVV10 with spin–orbit coupling": ["0.05: filled", "0.37: empty", "0.53: empty", "0.58: empty", "0.86: empty", "0.98: empty", "1.08: empty", "1.39: empty", "1.42: empty"]}, "charge_correction_eV": 0.71, "nearest_atoms": ["Pb 0.00 0.00 0.00", "Se 0.00 2.16 1.68", "Se -1.88 -1.08 1.68", "Se 1.87 -1.08 1.68", "Se 0.00 2.16 -1.69", "Se 1.87 -1.08 -1.69", "Se -1.88 -1.08 -1.69", "Mo 1.76 -2.97 0.00", "Mo 3.45 -0.04 0.00", "Mo -1.69 3.02 0.00", "Mo -3.46 -0.04 0.00", "Mo 1.69 3.01 0.00", "Mo -1.77 -2.97 0.00"], "next_states_found": [{"higher_by_eV": {"HSE06": 0.02}, "net_spin_μB": 1, "structure": "One Pb lies on a site of Mo, with 6 Se at 2.74 Å and 6 Mo at 3.46 Å. Its moments are opposed (a broken-symmetry state), so this isn't a true gap between multiplets."}]}, {"charge": 0, "method": "HSE06", "net_spin_μB": 2, "structure": "One Pb lies on a site of Mo, with 6 Se at 2.73 (×4) and 2.77 (×2) Å and 6 Mo at 3.45 (×4) and 3.48 (×2) Å.", "largest_moments_μB": ["Mo 0.46", "Mo 0.45", "Mo 0.43", "Mo 0.43", "Mo 0.11", "Mo 0.11", "Pb 0.06"], "Bader_charges_e": ["Pb +0.98"], "one_electron_levels_in_the_gap_eV": {"HSE06": ["0.12: up, filled, 68% on Mo, 30% on Se", "0.35: up, filled, 67% on Mo, 30% on Se", "1.46 (×2): up, empty, 48% on Se, 46% on Mo, 6% on Pb", "1.90: up, empty, 57% on Mo, 42% on Se", "0.36: down, filled, 66% on Mo, 30% on Se", "1.03: down, empty, 61% on Mo, 33% on Se, 7% on Pb", "1.14: down, empty, 65% on Mo, 33% on Se", "1.64: down, empty, 60% on Se, 32% on Mo, 8% on Pb"], "r²SCAN+rVV10 with spin–orbit coupling": ["0.08: filled", "0.22: filled", "0.29: filled", "0.56: empty", "0.63: empty", "1.01: empty", "1.07: empty", "1.16: empty"]}, "nearest_atoms": ["Pb 0.00 0.00 -0.01", "Se 0.07 2.16 1.67", "Se 1.90 -1.02 1.67", "Se 0.07 2.16 -1.67", "Se 1.91 -1.02 -1.67", "Se -1.90 -1.09 -1.70", "Se -1.89 -1.09 1.69", "Mo -1.63 3.03 0.00", "Mo 1.80 -2.92 0.00", "Mo -1.77 -2.96 0.00", "Mo -3.45 -0.05 0.00", "Mo 1.75 3.01 0.00", "Mo 3.48 0.01 0.00"], "next_states_found": [{"higher_by_eV": {"HSE06": 0.01}, "net_spin_μB": 0, "structure": "One Pb lies on a site of Mo, with 6 Se at 2.73 (×4) and 2.77 (×2) Å and 6 Mo at 3.44 (×2) and 3.46 (×4) Å. Its moments are opposed (a broken-symmetry state), so this isn't a true gap between multiplets."}, {"higher_by_eV": {"HSE06": 0.31}, "net_spin_μB": 0, "structure": "One Pb lies on a site of Mo, with 6 Se at 2.72 (×2) and 2.76 (×4) Å and 6 Mo at 3.46 (×5) and 3.47 Å."}]}, {"charge": -1, "method": "HSE06", "net_spin_μB": 1, "structure": "One Pb lies on a site of Mo, with 6 Se at 2.72 (×2) and 2.75 (×4) Å and 6 Mo at 3.46 (×4) and 3.47 (×2) Å.", "largest_moments_μB": ["Mo 0.49", "Mo 0.49", "Mo 0.36", "Mo -0.36", "Mo -0.36", "Mo 0.36", "Mo 0.10"], "Bader_charges_e": ["Pb +0.99"], "one_electron_levels_in_the_gap_eV": {"HSE06": ["0.14: up, filled, 68% on Mo, 29% on Se", "0.30: up, filled, 68% on Mo, 29% on Se", "0.46: up, filled, 67% on Mo, 31% on Se", "1.59: up, empty, 66% on Se, 24% on Mo, 11% on Pb", "1.69: up, empty, 63% on Mo, 36% on Se", "0.37: down, filled, 67% on Mo, 31% on Se", "0.44: down, filled, 64% on Mo, 29% on Se, 6% on Pb", "1.27: down, empty, 63% on Mo, 34% on Se", "1.67: down, empty, 62% on Se, 29% on Mo, 9% on Pb"], "r²SCAN+rVV10 with spin–orbit coupling": ["0.11: filled", "0.29: filled", "0.33: filled", "0.40 (×2): filled", "0.76: empty", "1.15: empty", "1.22: empty", "1.28: empty"]}, "charge_correction_eV": 0.71, "nearest_atoms": ["Pb 0.00 0.00 0.01", "Se 1.86 -1.07 -1.66", "Se 1.87 -1.07 1.67", "Se 0.02 2.18 -1.67", "Se -1.88 -1.11 1.68", "Se 0.02 2.19 1.68", "Se -1.88 -1.10 -1.67", "Mo 1.77 -2.97 0.00", "Mo 3.46 -0.04 0.00", "Mo -3.46 -0.10 0.00", "Mo -1.75 -2.99 0.00", "Mo -1.64 3.05 0.00", "Mo 1.71 3.02 0.00"]}, {"charge": -2, "method": "HSE06", "net_spin_μB": 0, "structure": "One Pb lies on a site of Mo, with 6 Se at 2.73 Å and 6 Mo at 3.46 Å.", "Bader_charges_e": ["Pb +1.02"], "one_electron_levels_in_the_gap_eV": {"HSE06": ["0.46: filled, 69% on Mo, 25% on Se, 6% on Pb", "0.65 (×2): filled, 65% on Mo, 33% on Se", "1.75: empty, 64% on Se, 26% on Mo, 10% on Pb"], "r²SCAN+rVV10 with spin–orbit coupling": ["0.37 (×2): filled", "0.53 (×2): filled", "0.60 (×2): filled", "1.30 (×2): empty"]}, "charge_correction_eV": 2.88, "nearest_atoms": ["Pb 0.00 0.00 0.00", "Se -1.88 -1.08 1.67", "Se -1.88 -1.08 -1.67", "Se -0.01 2.16 -1.67", "Se 1.87 -1.08 1.67", "Se 1.87 -1.08 -1.67", "Se -0.01 2.16 1.67", "Mo 3.45 -0.04 0.00", "Mo 1.69 3.01 0.00", "Mo -1.76 -2.97 0.00", "Mo 1.76 -2.98 0.00", "Mo -3.46 -0.04 0.00", "Mo -1.70 3.01 0.00"]}], "run_times": ["r²SCAN+rVV10 single point in our DFT code (48 atoms): 16 s on 4 vCPUs (AMD EPYC).", "r²SCAN+rVV10 rough relaxations of the search, up to eight in turn, in our DFT code, 18 runs (48 atoms): 52 to 1,258 s each on 4 vCPUs (AMD EPYC 9755).", "relaxations with a learned potential, and not DFT (48 atoms): 9 s on one shared H100.", "r²SCAN+rVV10 single point in our DFT code, 6 runs (108 atoms): 37 to 180 s each on 16 vCPUs (AMD EPYC, AMD EPYC 9755).", "r²SCAN+rVV10 relaxation in our DFT code, 10 runs (108 atoms): 119 to 451 s each on 16 vCPUs (AMD EPYC 9755, Intel Xeon 6975P-C).", "HSE06 single point in our DFT code (108 atoms): 18 s on one H200.", "HSE06 relaxation in our DFT code, 8 runs (108 atoms): 13 to 28 s each on one H100.", "HSE06 search for a lower electronic state in our DFT code, 4 runs (108 atoms): 45 to 289 s each on one H100.", "r²SCAN+rVV10 search for a lower electronic state in our DFT code, 5 runs (108 atoms): 529 to 2,985 s each on 16 vCPUs (AMD EPYC 9755).", "screened hybrid single point in our DFT code (108 atoms): 23 s on one H200.", "screened hybrid single point with a search for a lower electronic state in our DFT code, 4 runs (108 atoms): 51 to 128 s each on one H100.", "rev-vdW-DF2 single point in our DFT code (108 atoms): 30 s on 16 vCPUs (AMD EPYC).", "rev-vdW-DF2 relaxation with a search for a lower electronic state in our DFT code, 4 runs (108 atoms): 93 to 401 s each on 16 vCPUs (AMD EPYC 9755, Intel Xeon 6975P-C).", "r²SCAN+rVV10 spin–orbit single point in our DFT code (108 atoms): 14 s on one H200.", "r²SCAN+rVV10 spin–orbit single point with a search for a lower electronic state in our DFT code, 4 runs (108 atoms): 21 to 54 s each on one H100."]}